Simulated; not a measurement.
{"property": "hyperfine couplings of a paramagnetic defect, as ESR and ENDOR would see them", "host": "zinc-blende GaAs", "formula": "GaAs", "defect": "an interstitial Mo", "symbol": "Mo_i", "charge": 1, "spin_S": "1/2", "method": "Every coupling is calculated by DFT, and not measured, in the plane-wave PAW program VASP 6.6.1 (a patched build), with the tensors as in Szász, Hornos, Marsman and Gali (Phys. Rev. B 88, 075202). Each is under its method's name: the screened hybrid HSE06; DD-PBE0, an unscreened hybrid with a share of 1/ε∞ = 0.086 of exact exchange (with ε∞ from r²SCAN in our DFT code); the meta-GGA r²SCAN; or the GGA PBEsol. With less exact exchange a trapped carrier tends to spread further. The cell has 216 sites, on r²SCAN's lattice from our DFT code, with one mean-value k-point, a cutoff of 400 eV and the PAW files As_GW, Ga_GW and Mo_sv_GW. The starting structure and the spin came from an earlier search over sites, shapes and spins, in r²SCAN and HSE06 in our DFT code. HSE06 relaxed it at that spin, aiming at forces under 0.05 eV/Å. Each method was then made self-consistent at that one structure and spin, from HSE06's orbitals. To show the one k-point's error, which is probably smaller in the hybrids, PBEsol was also run on a 2×2×2 Monkhorst–Pack mesh. The contact term includes VASP's perturbative term for the core's polarisation at Mo, which VASP finds with a GGA's potential in every method. It leaves out the frozen core's polarisation at As and Ga. No quadrupole coupling is given for Ga, as the field gradient there depends too much on the PAW file or on spin–orbit coupling. The calculation is scalar-relativistic, with no spin–orbit coupling, and so has no g shift and no orbital term. It has no vibrations either. Nuclear spins, moments and abundances are from EasySpin's table, after Stone (IAEA INDC(NDS)-0658 and 0650).", "lab_check": "For transition-metal guests' own nuclei, the method missed its check against 28 measured couplings: HSE06's median error in a coupling's size was 39%, with 8 within 30%. DD-PBE0's was 39%, r²SCAN's 51% and PBEsol's 48%. Even the 16 d³ and d⁵ ions of V to Fe, which have little orbital moment, were all too small in size in HSE06, by 30 to 57%. The 5 d⁷ and d⁸ ions of Co, Ni and Cu, whose orbital term is left out, were all too large, by 15 to 216%. For nuclei other than transition-metal guests' own, the method passed its check against 73 measured couplings of 45 centres: HSE06's median error in a coupling's size was 7%, with 65 within 30%. DD-PBE0's was 7%, r²SCAN's 10% and PBEsol's 19%. HSE06's median error in 16 measured quadrupole couplings' sizes was 8%, and 58 of 71 centres had the point group of their source's model. Signs weren't checked, and many of the measured values were read from abstracts or from others' tables. Another 8 measured centres have no finished calculation.", "known_error": "In tests in HSE06 on a few centres, the largest coupling of the atom with the most spin changed by up to 7% in a cell twice as large (5 centres, in SiC, AlN, Si₃N₄ and HfO₂), by up to 3% with a higher cutoff and finer grids (9 centres), and by under 1% when relaxed further (10). In the first two of those tests, weaker couplings changed by up to 11% and 6%. All of those were at the Γ point. For five more centres in smaller cells of InGaZnO₄, In₂O₃ and ZnO, three of them at a mean-value point, the higher cutoff and finer grids changed none by over 4%. In narrower gaps the spin reaches further, and the errors are larger: for Se⁺ in Si, in PBEsol, 512 sites on a mesh changed the nearest Si's coupling by about 20%, and a weaker one by over a factor of two. Each PAW file was tested on a few small radicals or free ions, against all-electron X2C in PySCF in the same functional, with the coupling's operator by our own code. Each isotope below has VASP's error in a for the worst test with s-like spin, and for the worst with pure p or d spin, whose a comes from polarisation alone, where there was such a test. Those errors are percentages of the all-electron HSE06 value, and a positive one lies on the side away from zero. With p or d spin, much of r²SCAN's and PBEsol's difference from HSE06 in a is this error in the core's treatment, so b and the atoms' spins compare the functionals more fairly. The field gradients weren't tested in that way. Quadrupole couplings of B, Zn, Ga, Ge and In may be somewhat off. Searching 47 defects again, with three times the random moves, found a state that was over 0.1 eV lower at 5 of their 154 stable charges (3%), all in oxides.", "definitions": "Couplings are for H = S·A·I, with the state's whole spin S, and include the sign of the isotope's magnetic moment. The isotropic part a is the contact term. The axial part b is half of the dipolar principal value of largest size, so an axial tensor has a + 2b along its axis and a − b across it. At g = 2, 28.0 MHz splits a line by 1 mT. Vzz is the electric field gradient's principal value of largest size, and η is |Vxx − Vyy|/|Vzz|. In the methods other than HSE06, b and Vzz are from the principal values whose axes lie nearest to HSE06's. An atom's spin is the net spin, in electrons, of all the space that is nearer to it than to any other atom, so a vacancy's is shared among its neighbours. The parts by angular momentum are those within its PAW sphere, which misses much of a diffuse orbital and can take in some of a neighbour's. Places are in Å from the defect's middle. They and the axes are in the Cartesian frame of the primitive cell below. A small v is a vacancy.", "notes": ["Spin lies in the d shell of Mo. Except in high-spin d⁵ and octahedral d³, the missing orbital term can change its couplings by up to a factor of three, or even their sign."], "structure_in_HSE06": {"in_words": "One Mo lies between the sites, with 4 Ga at 2.57 to 2.71 Å and 6 As at 2.78 to 2.88 Å.", "atoms_as_element_x_y_z_spin": ["Mo 0.00 0.00 0.00 0.80", "Ga -1.44 1.51 -1.51 0.00", "Ga 1.52 -1.44 -1.51 0.00", "Ga 1.52 1.51 1.45 0.00", "Ga -1.57 -1.56 1.57 0.01", "As -0.03 -2.78 0.03 0.05", "As -0.03 -0.03 2.79 0.05", "As -2.79 -0.04 0.04 0.05", "As 0.00 -0.01 -2.88 -0.01", "As 0.00 2.88 0.01 -0.01", "As 2.88 -0.01 0.01 -0.01"]}, "spin_on_all_atoms_by_element": {"HSE06": {"As": 0.17, "Ga": 0.03, "Mo": 0.8}, "DD-PBE0": {"As": 0.2, "Ga": 0.06, "Mo": 0.74}, "r²SCAN": {"As": 0.19, "Ga": 0.03, "Mo": 0.78}, "PBEsol": {"As": 0.25, "Ga": 0.08, "Mo": 0.67}, "PBEsol on the mesh": {"As": 0.24, "Ga": 0.08, "Mo": 0.68}}, "isotopes": {"⁹⁵Mo": {"I": "5/2", "γ/2π_MHz/T": -2.788, "Q_barn": -0.022, "natural_abundance_percent": 15.92, "tests_on_radicals": {"with pure d spin": {"all_electron_a_in_HSE06_MHz": 182, "VASP's_error_percent": {"HSE06": -7, "r²SCAN": -14, "PBEsol": -7}}}}, "⁶⁹Ga": {"I": "3/2", "γ/2π_MHz/T": 10.248, "Q_barn": 0.171, "natural_abundance_percent": 60.108, "tests_on_radicals": {"with s-like spin": {"all_electron_a_in_HSE06_MHz": 1783, "VASP's_error_percent": {"HSE06": 1, "r²SCAN": -4, "PBEsol": 1}}, "with pure p spin": {"all_electron_a_in_HSE06_MHz": -310, "VASP's_error_percent": {"HSE06": 6, "r²SCAN": 39, "PBEsol": 2}}, "VASP's_error_in_b_in_HSE06_percent": 3}}, "⁷⁵As": {"I": "3/2", "γ/2π_MHz/T": 7.315, "Q_barn": 0.314, "natural_abundance_percent": 100.0, "tests_on_radicals": {"with s-like spin": {"all_electron_a_in_HSE06_MHz": 1127, "VASP's_error_percent": {"HSE06": 2, "r²SCAN": -3, "PBEsol": 3}}, "with pure p spin": {"all_electron_a_in_HSE06_MHz": -25.0, "VASP's_error_percent": {"HSE06": 43, "r²SCAN": 218, "PBEsol": -30}}, "VASP's_error_in_b_in_HSE06_percent": 1}}}, "about_the_shells": "No symmetry was imposed on the runs. The approximate point group has those of the crystal's operations that keep the nearby atoms within 0.07 Å (0.2 Å in a flexible network, if its bonds match), and the main spins and their couplings within 15%, in HSE06 or on a mesh if one was run. Spins and tensors are averaged over it, since the supercell and its k-point often have less symmetry than the defect. Where they split like nuclei by more than that, the group found is too low. A shell is the nuclei of one element that lie about as far from the defect's middle and whose principal values match within about 5% of the largest, by symmetry or by chance. Its values are their mean, and its place, neighbours and axis are those of one of them. Only the defect's own atoms, those with the most spin and the most strongly coupled are given, and none that lies nearly as close to the defect's image in the next cell. The values are for one frozen structure, whose spin can be gathered on fewer atoms than ESR finds. A real centre that hops or tunnels between like distortions shows their average, and one on another of the host's sites may differ.", "approximate_point_group": "C3v", "shells": [{"nucleus": "⁹⁵Mo", "count": 1, "role": "the defect's own and the one with the most spin in HSE06", "place_Å": "0.00 0.00 0.00", "neighbours": "4 Ga at 2.57 to 2.71 Å and 6 As at 2.78 to 2.88 Å", "spin_on_each_atom": {"HSE06": 0.8, "DD-PBE0": 0.74, "r²SCAN": 0.776, "PBEsol": 0.671, "PBEsol on the mesh": 0.675}, "spin_in_its_sphere_in_HSE06": {"s": 0.003, "d": 0.614}, "isotropic_a_MHz": {"HSE06": 59.6, "DD-PBE0": 47.7, "r²SCAN": 61.6}, "core's_part_of_a_in_HSE06_MHz": 13.0, "axial_b_MHz": {"HSE06": -17.7, "DD-PBE0": -17.7, "r²SCAN": -12.6, "PBEsol": -17.6, "PBEsol on the mesh": -17.8}, "principal_values_in_HSE06_MHz": [77.3, 77.3, 24.1], "axis_of_b_in_HSE06": "-0.58 -0.58 0.58", "quadrupole_coupling_eQVzz/h_MHz": {"HSE06": -3.36, "DD-PBE0": -3.25, "r²SCAN": -2.95, "PBEsol": -3.08, "PBEsol on the mesh": -3.16}, "η_in_HSE06": 0.0}, {"nucleus": "⁶⁹Ga", "count": 1, "place_Å": "-1.57 -1.56 1.57", "from_the_nearest_atom_with_the_most_spin_Å": 2.71, "neighbours": "4 As at 2.38 to 2.49 Å and 1 Mo at 2.71 Å", "spin_on_each_atom": {"HSE06": 0.011, "DD-PBE0": 0.016, "r²SCAN": 0.007, "PBEsol": 0.021, "PBEsol on the mesh": 0.022}, "spin_in_its_sphere_in_HSE06": {"s": -0.008, "p": -0.016, "d": 0.028}, "isotropic_a_MHz": {"HSE06": -115, "DD-PBE0": -88.8, "r²SCAN": -114, "PBEsol": -62.3, "PBEsol on the mesh": -61.9}, "axial_b_MHz": {"HSE06": 2.05, "DD-PBE0": 2.28, "r²SCAN": 2.88, "PBEsol": 2.4, "PBEsol on the mesh": 2.57}, "principal_values_in_HSE06_MHz": [-117, -117, -111], "axis_of_b_in_HSE06": "-0.58 -0.58 0.58"}, {"nucleus": "⁷⁵As", "count": 1, "place_Å": "-2.94 -2.94 2.94", "from_the_nearest_atom_with_the_most_spin_Å": 5.09, "neighbours": "4 Ga at 2.38 to 2.46 Å", "spin_on_each_atom": {"HSE06": 0.024, "DD-PBE0": 0.029, "r²SCAN": 0.028, "PBEsol": 0.034, "PBEsol on the mesh": 0.033}, "spin_in_its_sphere_in_HSE06": {"s": 0.002, "p": 0.015}, "isotropic_a_MHz": {"HSE06": 50.3, "DD-PBE0": 49.2, "r²SCAN": 51.8, "PBEsol": 50.9, "PBEsol on the mesh": 53.0}, "axial_b_MHz": {"HSE06": 9.93, "DD-PBE0": 11.9, "r²SCAN": 11.3, "PBEsol": 13.8, "PBEsol on the mesh": 13.2}, "principal_values_in_HSE06_MHz": [70.2, 40.4, 40.4], "axis_of_b_in_HSE06": "-0.58 -0.58 0.58", "quadrupole_coupling_eQVzz/h_MHz": {"HSE06": 42.9, "DD-PBE0": 43.9, "r²SCAN": 42.6, "PBEsol": 44.9, "PBEsol on the mesh": 47.0}, "η_in_HSE06": 0.0}, {"nucleus": "⁶⁹Ga", "count": 3, "place_Å": "1.52 -1.44 -1.51", "from_the_nearest_atom_with_the_most_spin_Å": 2.58, "neighbours": "4 As at 2.40 to 2.57 Å and 1 Mo at 2.58 Å", "spin_on_each_atom": {"HSE06": 0.003, "DD-PBE0": 0.005, "r²SCAN": 0.002, "PBEsol": 0.007, "PBEsol on the mesh": 0.007}, "spin_in_its_sphere_in_HSE06": {"s": -0.004, "p": -0.006, "d": 0.005}, "isotropic_a_MHz": {"HSE06": -56.8, "DD-PBE0": -48.7, "r²SCAN": -54.9, "PBEsol": -39.7, "PBEsol on the mesh": -42.0}, "axial_b_MHz": {"HSE06": -2.16, "DD-PBE0": -1.54, "r²SCAN": -2.72, "PBEsol": -0.91, "PBEsol on the mesh": -0.9}, "principal_values_in_HSE06_MHz": [-61.1, -56.2, -53.1], "axis_of_b_in_HSE06": "-0.68 -0.27 0.68"}, {"nucleus": "⁷⁵As", "count": 3, "place_Å": "-0.03 -2.78 0.03", "from_the_nearest_atom_with_the_most_spin_Å": 2.78, "neighbours": "4 Ga at 2.47 to 2.57 Å and 1 Mo at 2.78 Å", "spin_on_each_atom": {"HSE06": 0.045, "DD-PBE0": 0.048, "r²SCAN": 0.05, "PBEsol": 0.05, "PBEsol on the mesh": 0.049}, "spin_in_its_sphere_in_HSE06": {"s": 0.001, "p": 0.022}, "isotropic_a_MHz": {"HSE06": 6.06, "DD-PBE0": 2.16, "r²SCAN": 17.8, "PBEsol": 1.72, "PBEsol on the mesh": 1.71}, "axial_b_MHz": {"HSE06": 19.4, "DD-PBE0": 20.1, "r²SCAN": 19.9, "PBEsol": 20.4, "PBEsol on the mesh": 20.2}, "principal_values_in_HSE06_MHz": [44.8, -17.2, -9.41], "axis_of_b_in_HSE06": "-0.71 0.00 0.71", "quadrupole_coupling_eQVzz/h_MHz": {"HSE06": 25.4, "DD-PBE0": 27.2, "r²SCAN": 26.2, "PBEsol": 26.7, "PBEsol on the mesh": 27.0}, "η_in_HSE06": 0.24}, {"nucleus": "⁷⁵As", "count": 3, "place_Å": "0.00 -0.01 -2.88", "from_the_nearest_atom_with_the_most_spin_Å": 2.88, "neighbours": "4 Ga at 2.46 to 2.50 Å and 1 Mo at 2.88 Å", "spin_on_each_atom": {"HSE06": -0.005, "DD-PBE0": -0.002, "r²SCAN": -0.007, "PBEsol": 0.001, "PBEsol on the mesh": 0.001}, "spin_in_its_sphere_in_HSE06": {"s": -0.001, "p": -0.008, "d": 0.001}, "isotropic_a_MHz": {"HSE06": -10.5, "DD-PBE0": -5.88, "r²SCAN": -10.5, "PBEsol": -3.6, "PBEsol on the mesh": -3.29}, "axial_b_MHz": {"HSE06": -3.07, "DD-PBE0": -2.79, "r²SCAN": -3.11, "PBEsol": -2.42, "PBEsol on the mesh": -2.38}, "principal_values_in_HSE06_MHz": [-16.7, -9.29, -5.67], "axis_of_b_in_HSE06": "0.08 0.08 0.99", "quadrupole_coupling_eQVzz/h_MHz": {"HSE06": 57.0, "DD-PBE0": 58.4, "r²SCAN": 55.9, "PBEsol": 57.7, "PBEsol on the mesh": 57.9}, "η_in_HSE06": 0.69}, {"nucleus": "⁶⁹Ga", "count": 6, "place_Å": "1.42 -4.23 1.43", "from_the_nearest_atom_with_the_most_spin_Å": 4.68, "neighbours": "4 As at 2.44 to 2.48 Å", "spin_on_each_atom": {"HSE06": -0.001, "DD-PBE0": 0.0, "r²SCAN": -0.001, "PBEsol": 0.001, "PBEsol on the mesh": 0.001}, "spin_in_its_sphere_in_HSE06": {"s": -0.001, "p": -0.002, "d": 0.001}, "isotropic_a_MHz": {"HSE06": -12.7, "DD-PBE0": -11.6, "r²SCAN": -12.0, "PBEsol": -10.8, "PBEsol on the mesh": -10.7}, "axial_b_MHz": {"HSE06": -0.59, "DD-PBE0": -0.48, "r²SCAN": -0.57, "PBEsol": -0.4, "PBEsol on the mesh": -0.41}, "principal_values_in_HSE06_MHz": [-13.9, -12.3, -12.0], "axis_of_b_in_HSE06": "0.59 -0.40 0.70"}, {"nucleus": "⁶⁹Ga", "count": 3, "place_Å": "-1.44 -1.45 -4.26", "from_the_nearest_atom_with_the_most_spin_Å": 4.72, "neighbours": "4 As at 2.44 to 2.46 Å", "spin_on_each_atom": {"HSE06": 0.002, "DD-PBE0": 0.003, "r²SCAN": 0.002, "PBEsol": 0.004, "PBEsol on the mesh": 0.004}, "spin_in_its_sphere_in_HSE06": {"s": 0.001, "p": 0.002}, "isotropic_a_MHz": {"HSE06": 10.5, "DD-PBE0": 13.9, "r²SCAN": 7.46, "PBEsol": 17.8, "PBEsol on the mesh": 19.2}, "axial_b_MHz": {"HSE06": 0.95, "DD-PBE0": 1.11, "r²SCAN": 0.98, "PBEsol": 1.24, "PBEsol on the mesh": 1.24}, "principal_values_in_HSE06_MHz": [12.4, 9.62, 9.58], "axis_of_b_in_HSE06": "0.51 0.51 0.69"}], "agreement_between_methods": {"about": "Each is against HSE06. The overlap is 1 − Σ|s − s′|/Σ(|s| + |s′|) over all atoms, and is 1 where their spins are the same. The counts and the mean are over the shells above that have a principal value of 5 MHz or more in HSE06, and the mean is of the changes' sizes, in the principal value whose axis lies nearest to that of HSE06's largest.", "DD-PBE0": {"overlap_of_the_atoms'_spins": 0.94, "shells_with_the_same_sign_of_a": "8 of 8", "same_strongest_shell": true, "mean_change_in_the_largest_principal_value_percent": 17}, "r²SCAN": {"overlap_of_the_atoms'_spins": 0.96, "shells_with_the_same_sign_of_a": "8 of 8", "same_strongest_shell": true, "mean_change_in_the_largest_principal_value_percent": 9}, "PBEsol": {"overlap_of_the_atoms'_spins": 0.87, "shells_with_the_same_sign_of_a": "8 of 8", "same_strongest_shell": false, "mean_change_in_the_largest_principal_value_percent": 32}}, "host_crystal": {"space_group": "F-43m", "primitive_cell_Å": ["2.8340 -2.8341 0.0000", "-2.8340 0.0000 -2.8340", "2.8340 2.8341 0.0000"], "supercell_matrix": [[3, 6, 3], [3, 0, 3], [3, 0, -3]], "nearest_image_Å": 17}, "run_times": ["a rough start in PBEsol or PBEsol+U, an HSE06 relaxation, and the couplings in HSE06 and then in the three other methods, and in PBEsol on a mesh, in VASP (217 atoms): 37,160 s on 32 vCPUs (AMD EPYC)."]}